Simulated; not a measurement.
{"formula": "KSbTeSe", "space_group": "P3m1", "property": "spin–orbit splittings at the band edges", "method": {"name": "r²SCAN with spin–orbit coupling", "program": "dft", "known_error": "In our tests on 11 semiconductors with no atom heavier than tellurium, r²SCAN's split-off energies were typically 5% under the measured ones (in Carrier and Wei, arXiv:cond-mat/0403409), while its gaps are usually too narrow, and its spin splittings have had only one test against measurement (Sakano et al., arXiv:1205.3005)."}, "notes": ["The bands, and so the gap, were made self-consistent with spin–orbit coupling, with no atom moved.", "Coordinates of k are in the reciprocal axes of the conventional cell.", "The remaining notes are on the crystal's structure and ground state.", "Without spin–orbit coupling, a narrow gap in r²SCAN+rVV10 of a compound of Sb, Te, Hg or Tl can be too wide as well as too narrow.", "With spin–orbit coupling a gap in r²SCAN+rVV10 is usually too narrow, so it needn't be nearer the real one than the gap without."], "values": {"r²SCAN_gap_without_the_coupling_eV": 1.0, "r²SCAN_gap_with_the_coupling_eV": 0.85, "valence_top_at": "H", "conduction_bottom_at": "near k = (0.01, 0, 0.5)", "valence_spin_splitting_meV": 90, "conduction_spin_splitting_meV": 16, "conduction_spin_splitting_coefficient_α_eV_Å": 0.62}, "structure": {"cell": {"a": 4.296, "c": 8.028}, "sites": [["K", "1a", 0, 0, 0], ["Sb", "1a", 0, 0, 0.4657], ["Te", "1b", "1/3", "2/3", 0.688], ["Se", "1c", "2/3", "1/3", 0.2704]], "relaxed_in": "r²SCAN+rVV10", "starting_structure": "a calculated one from the Alexandria database"}, "ground_state": {"method": "r²SCAN+rVV10", "program": "dft", "energy_above_hull_meV_per_atom": 32, "magnetic_order": "none"}, "notes_on_the_results": {"notes": ["Without the coupling, the conduction edge at A has three levels within 993 meV. With it, the second pair of levels there lies 907 meV higher than the first, and the third 1.32 eV higher. The closest fit to one threefold level has a split-off energy of 653 meV. That doesn't count as a value, since levels so far apart may be unrelated, and fit by chance.", "Without the coupling, the valence edge isn't a threefold level that lies clear of the other bands, so it gets no split-off energy.", "Spins at the valence edge: the band's two branches lie 90 meV apart, with their spins along [0 0 1]. The edge is a valley away from the k-points at which time reversal makes them meet, so it has no linear coefficient.", "Spins at the conduction edge: the band's two branches lie 16 meV apart. The edge lies 0.013 Å⁻¹ from A, where time reversal makes them meet, and 2.7 meV lower than the band there. Near A they part by 2αk, with a linear coefficient α of 0.62 eV Å across [0 0 1] and next to nothing along it. The spins circle round the point at right angles to k, in Rashba's pattern. Their component along any one axis makes up at most 50% of their squared length, with each direction of k weighted by its splitting squared. Rashba's pattern makes up 100% of the spins' squared length, with the same weights."]}, "run_times": {"this_property": ["r²SCAN single point, 2 runs (4 atoms): 6 s (81 k-points) and 17 s (375 k-points) on 4 vCPUs (Intel Xeon).", "r²SCAN single point with band energies, 4 runs (4 atoms, 81 k-points): from 6 s (bands at 12 k-points) to 22 s (bands at 70 k-points) on 4 vCPUs (Intel Xeon), summing to 53 s.", "r²SCAN+SOC single point with band energies (4 atoms, 81 k-points, with a search for the band edges over many further k-points): 12 s on 16 vCPUs (Intel Xeon).", "Together these used 8.3 vCPU-minutes."]}}